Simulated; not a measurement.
{"formula": "Ba5Ti4MoO15", "space_group": "Cmmm", "property": "magnetic ground state among collinear orders", "method": {"name": "r²SCAN", "program": "dft", "known_error": "On oxides and halides that come out as metals without a U in our tests, it told rightly whether a magnet has a net moment or is an antiferromagnet in 25 of 44, and gave moments to 32 of 38 that have no magnetic order. Its competing phases and elements may have used any of our builds. Put on one zero, their energies agreed within 0.13 meV per atom in nine of ten, but about one magnetic run in fifty ended in another state."}, "notes": ["The moments are spins alone, and a site's is that within a sphere whose radius is about 0.4 of its atom's shortest bond. That holds only a third to three quarters of a 4d or 5d ion's spin.", "A label such as O1 counts that element's sites, in the structure's order.", "Without a U, r²SCAN can turn an insulating oxide or halide with moments into a metal.", "r²SCAN can give a metal moments that are too large, or that the real one lacks, and can choose the wrong order."], "caution": "Some of these results are doubtful; see the notes after them.", "structure": {"cell": {"a": 5.675, "b": 28.397, "c": 3.991}, "sites": [["Ba", "2a", 0, 0, 0], ["Ba", "4i", 0, 0.2003, 0], ["Ba", "4i", 0, 0.398, 0], ["Ti", "4j", 0, 0.1005, 0.5], ["Ti", "4j", 0, 0.2997, 0.5], ["Mo", "2c", 0.5, 0, 0.5], ["O", "2b", 0.5, 0, 0], ["O", "4f", 0.25, 0.25, 0.5], ["O", "4i", 0, 0.1003, 0], ["O", "4i", 0, 0.2998, 0], ["O", "8q", 0.2474, 0.0509, 0.5], ["O", "8q", 0.2491, 0.3495, 0.5]], "relaxed_in": "r²SCAN", "starting_structure": "a calculated one from the Materials Project"}, "values": {"magnetic_order": "antiferromagnetic", "kind_of_order_is_decided_in_this_method": true, "net_moment_μB_per_formula_unit": 0.0, "site_moments_μB": {"Mo": [0.89, -0.89], "O1": [0.03, -0.03]}, "list_of_orders": [{"order": "the ground state's order (spins opposed in none of the Mo–Mo pairs at 4.00 Å, all at 5.67 Å and half at 14.45 Å)", "energy_meV_per_magnetic_atom": -32}, {"order": "spins opposed in all of the Mo–Mo pairs at 4.00 Å, none at 5.67 Å and all at 14.45 Å (0.6 μB on Mo)", "energy_meV_per_magnetic_atom": -5.3}, {"order": "spins opposed in all of the Mo–Mo pairs at 4.00 Å, none at 5.67 Å and none at 14.45 Å (0.6 μB on Mo)", "energy_meV_per_magnetic_atom": -4.0}, {"order": "parallel spins (0.6 μB on Mo)", "energy_meV_per_magnetic_atom": 0}]}, "ground_state": {"method": "r²SCAN", "program": "dft", "energy_above_hull_meV_per_atom": 5}, "notes_on_the_results": {"notes": ["By their coarse meshes of k-points, the list's energies can be several meV off.", "Spins are parallel out to 3.99 Å, and opposed in all of the Mo–Mo pairs at 5.67 Å and in all at 6.94 Å. The spins form alternating (110) layers, 5.6 Å apart. The pairs that O bridges at over 140° are Mo–O–Mo at 3.99 Å (180°), all parallel.", "This is the lowest state found from 16 collinear starts. The list's distances and energies, per Mo, are from rougher runs with fewer k-points, on the structure relaxed from parallel spins. With the two compared states relaxed and with the full k-points, this state lies 61 meV per Mo below parallel spins. The list leaves out further states, from +5.5 up.", "The ground state's Fermi level lies about 0.9 eV above a gap of about 1.2 eV, with 4 electrons between them for every 50 atoms."]}}